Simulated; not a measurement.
{"formula": "Na3Pb2US6", "space_group": "C2/m", "property": "magnetic ordering temperature, exchange couplings and magnons", "method": {"name": "r²SCAN fit to collinear orders' energies, with a classical Monte Carlo", "program": "The DFT code and UppASD 6.0.2", "known_error": "Our tests had too few crystals with such spins to give its error."}, "notes": ["The couplings are from the energies of collinear orders, with the relaxed crystal held. 10 runs were made, in cells of up to 24 atoms. The k-meshes have 18 to 24 points.", "The Curie–Weiss temperature is much rougher than an ordering temperature, and can have the wrong sign where couplings compete.", "With the same couplings, quantum spins S would have mean-field and Curie–Weiss temperatures (S + 1)/S times as large as these classical ones.", "The remaining notes are on the crystal's structure and ground state.", "A partly filled 5f shell has several states in r²SCAN, and a calculation can end in one that is up to 0.1 eV per atom above the lowest, with another gap and another ranking of the magnetic orders.", "The ground state's moments on uranium are the spins alone, without the orbital moments that spin–orbit coupling brings. The real moments on uranium, and their order, may be quite different, or they may vanish.", "r²SCAN puts the filled 5f levels of uranium too high and the empty ones too low, so the real gap may be much wider than r²SCAN's.", "With spin–orbit coupling a gap in r²SCAN is usually too narrow, so it needn't be nearer the real one than the gap without.", "r²SCAN can choose the wrong magnetic order, or give one to a crystal that really has none."], "caution": "Some of these results are doubtful; see the notes after them.", "structure": {"cell": {"a": 7.187, "b": 12.453, "c": 6.976, "beta": 110.39}, "sites": [["Na", "2a", 0, 0, 0], ["Na", "4g", 0, 0.3295, 0], ["Pb", "4h", 0, 0.1661, 0.5], ["U", "2d", 0, 0.5, 0.5], ["S", "4i", 0.2771, 0, 0.7298], ["S", "8j", 0.2298, 0.3491, 0.7359]], "relaxed_in": "r²SCAN", "starting_structure": "a calculated one from the Alexandria database"}, "values": {"neel_temperature_K": null}, "ground_state": {"method": "r²SCAN", "program": "dft", "energy_above_hull_meV_per_atom": 0, "magnetic_order": "antiferromagnetic"}, "notes_on_the_results": {"notes": ["Because of the f moments of U, none of the figures below is given as a value.", "They are fitted to E = −Σ J e·e over pairs of unit vectors, so a positive J favours parallel spins. There are 5 couplings, out to 9.1 Å, which take in those of longer bonds. They have as many terms as there are energies, so nothing tests the fit. The spins are U 1.0 μB, by the orders' net moments. Spin–orbit coupling is left out, and the functional describes the f moments of U badly, so what follows may be far from the truth.", "The chief couplings in meV, each with the first atom's number of such neighbours and how their spins lie: U–U −0.04 (2 at 6.98 Å, opposed), −0.02 (4 at 7.19 Å, parallel), 0.00 (2 at 7.19 Å, parallel), −0.17 (2 at 8.09 Å, opposed), −0.04 (4 at 9.10 Å, opposed).", "All of one atom's couplings add up to: U +0.46 meV. In such a sum each counts as positive where it favours this order. In the model, parallel spins lie 0.56 meV per spin above this order, with the structure held.", "In the model this order is stable against every small turn, so no spiral, canting or other order lies lower.", "In a classical Monte Carlo (UppASD) it orders at 1.1 K, against 1.8 K in mean field. The order's stiffness depends on distant couplings, which stand in for all longer ones, so the Monte Carlo's figure is rough. The Curie–Weiss temperature is −2.5 K for these classical spins.", "Magnons, by UppASD's linear spin-wave theory without anisotropy: their band is 1.1 meV wide, and long waves travel at 1.2 km/s in the fastest direction and 0.32 in the slowest. But the long waves depend too much on distant couplings for that to be given as a value."]}, "run_times": {"this_property": ["r²SCAN single point, 10 runs (24 atoms, spin-polarised): from 13 s to 26 s (both of those: 24 k-points) on 16 vCPUs (Intel Xeon), summing to 2.9 min.", "UppASD, classical Heisenberg Monte Carlo temperature scan with the model's ground state and spin waves (2 spins and 14 couplings per cell, supercells of some thousands of spins): 20 s on 16 vCPUs (AMD EPYC).", "Together these used 51 vCPU-minutes."]}}